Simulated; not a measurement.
{"formula": "Cu2Fe3V(PO4)6", "space_group": "P1", "property": "magnetic ground state among collinear orders", "method": {"name": "r²SCAN+U (U = 3 eV on Cu, 2.5 eV on Fe and 1 eV on V)", "program": "dft", "known_error": "On oxides and halides with a U in our tests, it told rightly whether a magnet has a net moment or is an antiferromagnet in 158 of 184, missed measured ordered moments by 0.3 μB on average, and gave an order to 10 of 11 that really have none. Its competing phases and elements may have used any of our builds. Put on one zero, their energies agreed within 0.13 meV per atom in nine of ten, but about one magnetic run in fifty ended in another state."}, "notes": ["The moments are spins alone, and a site's is that within a sphere whose radius is about 0.4 of its atom's shortest bond.", "A label such as Cu1 counts that element's sites, in the structure's order.", "In our tests on ten oxides and oxychlorides of divalent Cu, the gap in r²SCAN with a U missed measured ones by 0.4 eV on average, and was from 1.0 too narrow to 0.4 too wide.", "Where Cu is beyond divalent, the gap and the moments can be false: r²SCAN with a U gave both to LaCuO₃, whose films are paramagnetic metals (Wang et al., arXiv:2504.07369, 2025).", "With a U, an order of the d orbitals can distort a crystal far more than it really does."], "caution": "Some of these results are doubtful; see the notes after them.", "values": {"magnetic_order": "ferrimagnetic", "kind_of_order_is_decided_in_this_method": true, "net_moment_μB_per_formula_unit": 5.0, "magnetisation_T": 0.14, "site_moments_μB": {"Cu1": 0.77, "Cu2": -0.78, "Fe3": -3.99, "Fe2": 4.01, "Fe1": 4.0, "O22": 0.05, "O6": 0.04, "O10": 0.06, "O1": -0.07, "O20": -0.07, "O16": -0.07, "O21": 0.08, "O17": 0.09, "O12": 0.08, "O13": 0.07, "O4": 0.07, "O8": 0.07, "O15": 0.07, "O23": -0.05}, "list_of_orders": [{"order": "the ground state's order (spins opposed in all of the Cu2–Fe1 pairs at 2.88 Å, all of the Cu2–Fe2 pairs at 2.97 Å, all of the Fe2–Fe3 pairs at 4.33 Å, none of the Cu1–Fe2 pairs at 4.92 Å and none of the Cu1–Fe1 pairs at 4.93 Å)", "energy_meV_per_magnetic_atom": -12.2}, {"order": "spins opposed in none of the Cu2–Fe1 pairs at 2.88 Å, none of the Cu2–Fe2 pairs at 2.97 Å, all of the Fe2–Fe3 pairs at 4.33 Å, none of the Cu1–Fe2 pairs at 4.92 Å and all of the Cu1–Fe1 pairs at 4.93 Å", "energy_meV_per_magnetic_atom": -10.9}, {"order": "spins opposed in none of the Cu2–Fe1 pairs at 2.88 Å, none of the Cu2–Fe2 pairs at 2.97 Å, none of the Fe2–Fe3 pairs at 4.33 Å, all of the Cu1–Fe2 pairs at 4.92 Å and all of the Cu1–Fe1 pairs at 4.93 Å", "energy_meV_per_magnetic_atom": -10.8}, {"order": "Cu opposed to Fe (spins opposed in all of the Cu2–Fe1 pairs at 2.88 Å, all of the Cu2–Fe2 pairs at 2.97 Å, none of the Fe2–Fe3 pairs at 4.33 Å, all of the Cu1–Fe2 pairs at 4.92 Å and all of the Cu1–Fe1 pairs at 4.93 Å)", "energy_meV_per_magnetic_atom": -5.4}, {"order": "parallel spins", "energy_meV_per_magnetic_atom": 0}]}, "structure": {"cell": {"a": 8.278, "b": 8.293, "c": 8.543, "alpha": 118.22, "beta": 92.13, "gamma": 118.2}, "sites": [["Cu", "1a", 0, 0, 0], ["Cu", "1a", 0.496, 0, 0.4964], ["Fe", "1a", 0.3628, 0.2893, 0.6448], ["Fe", "1a", 0.6394, 0.7075, 0.3463], ["Fe", "1a", 0.8578, 0.2897, 0.1463], ["V", "1a", 0.1408, 0.7032, 0.844], ["P", "1a", 0.0553, 0.785, 0.5305], ["P", "1a", 0.2482, 0.48, 0.0332], ["P", "1a", 0.4513, 0.1996, 0.2414], ["P", "1a", 0.5476, 0.7909, 0.7449], ["P", "1a", 0.7582, 0.5222, 0.964], ["P", "1a", 0.9456, 0.206, 0.463], ["O", "1a", 0.0225, 0.5674, 0.3863], ["O", "1a", 0.0819, 0.823, 0.7303], ["O", "1a", 0.0859, 0.2991, 0.0494], ["O", "1a", 0.1046, 0.1876, 0.524], ["O", "1a", 0.1711, 0.5887, 0.9674], ["O", "1a", 0.2495, 0.0151, 0.0767], ["O", "1a", 0.2535, 0.9669, 0.5505], ["O", "1a", 0.3211, 0.3734, 0.8858], ["O", "1a", 0.3753, 0.7962, 0.8169], ["O", "1a", 0.401, 0.6738, 0.2255], ["O", "1a", 0.4425, 0.1665, 0.405], ["O", "1a", 0.4815, 0.4172, 0.2971], ["O", "1a", 0.5073, 0.5672, 0.672], ["O", "1a", 0.5437, 0.8323, 0.5887], ["O", "1a", 0.6003, 0.3356, 0.7718], ["O", "1a", 0.6064, 0.172, 0.1698], ["O", "1a", 0.7021, 0.6551, 0.1164], ["O", "1a", 0.7416, 0.9652, 0.9094], ["O", "1a", 0.7456, 0.0422, 0.455], ["O", "1a", 0.8421, 0.4258, 0.0243], ["O", "1a", 0.8868, 0.8034, 0.493], ["O", "1a", 0.9186, 0.6946, 0.9288], ["O", "1a", 0.9375, 0.1757, 0.2729], ["O", "1a", 0.9956, 0.4414, 0.6234]], "relaxed_in": "r²SCAN+U (U = 3 eV on Cu, 2.5 eV on Fe and 1 eV on V)", "starting_structure": "a calculated one from the Materials Project"}, "ground_state": {"method": "r²SCAN+U", "program": "dft", "energy_above_hull_meV_per_atom": 49}, "notes_on_the_results": {"notes": ["By their coarse meshes of k-points, the list's energies can be several meV off.", "The crystal's relaxation began in space group R3 with 36 atoms in the primitive cell, and didn't keep that symmetry.", "Spins are opposed in all of the Cu2–Fe1 pairs at 2.88 Å and in all of the Cu1–Fe3 pairs at 2.94 Å.", "This is the lowest state found from 65 collinear starts. The list's distances and energies, per Cu or Fe atom, are from rougher runs with fewer k-points, on the structure relaxed from parallel spins. With the full k-points, and relaxed only where that promised a gain, this state lies 12.2 meV per Cu or Fe atom below parallel spins. Relaxing this order promised next to no gain, so its structure is the one to which the parallel start relaxed. The list leaves out further states, from −10.2 up.", "The electrons with a U may settle in several states, and this is the lowest that a search found in this cell. The orbitals with a U have less symmetry than the starting structure, and the atoms were free to follow. A run that starts from free atoms' orbitals, with high parallel spins, ends instead in a metal. That lies 23 meV per atom above the lowest state that a search of the orbitals finds, with both on a starting guess that a learned potential had relaxed and DFT hadn't."]}}